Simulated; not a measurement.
{"formula": "Fe2PdPt", "space_group": "Cmmm", "property": "Bader charges", "method": {"name": "r²SCAN, with Bader's analysis of the density", "program": "our DFT code", "known_error": "In our tests on over 100 crystals, our DFT code's and VASP's mean charges of an element differed by 0.01 e in the median, and by about 0.3 e at most, in perchlorates, where our DFT code's match a calculation with all the electrons."}, "notes": ["A Bader charge is not an oxidation state: in a salt it's usually smaller, and in an alloy it also counts how the atoms share the space.", "Our own script averages the atoms' charges, and gives any maximum of the density on a bond between two like atoms of a non-metal or metalloid to those atoms.", "Electrons between the atoms, as in an electride, count as an atom's unless the density has a maximum there.", "The values leave out spin–orbit coupling.", "The remaining notes are on the crystal's structure and ground state.", "r²SCAN can give a metal moments that are too large, or that the real one lacks, and can choose the wrong order."], "structure": {"cell": {"a": 5.457, "b": 7.42, "c": 2.727}, "sites": [["Fe", "4e", 0.25, 0.25, 0], ["Pd", "2c", 0.5, 0, 0.5], ["Pt", "2d", 0, 0, 0.5]], "relaxed_in": "r²SCAN", "starting_structure": "a calculated one from the Alexandria database"}, "values": {"mean_charges_e": {"Fe": 0.69, "Pd": -0.49, "Pt": -0.88}, "mean_basin_volumes_Å3": {"Fe": 10.6, "Pd": 15.9, "Pt": 18.2}}, "ground_state": {"method": "r²SCAN", "program": "our DFT code", "energy_above_hull_meV_per_atom": 0, "magnetic_order": "ferromagnetic"}, "run_times": {"this_property": ["Our DFT code, r²SCAN single point with Bader charges (4 atoms, 3,744 k-points, spin-polarised): 37 s on 16 vCPUs (AMD EPYC)."]}}